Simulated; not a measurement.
{"formula": "CeNdO2Br2", "space_group": "P4mm", "property": "magnetic ground state among collinear orders", "method": {"name": "r²SCAN+rVV10", "program": "our DFT code", "known_error": "On compounds of Ce, Yb and the actinides in our tests, it told rightly whether a magnet has a net moment or is an antiferromagnet in 29 of 41, and gave moments to 30 of 43 that have no magnetic order. Its competing phases and elements may have used any of our builds. Put on one zero, their energies agreed within 0.13 meV per atom in nine of ten, but about one magnetic run in fifty ended in another state."}, "notes": ["The moments are spins alone, and a site's is that within a sphere whose radius is about 0.4 of its atom's shortest bond.", "Nd is calculated as trivalent, with its 4f electrons held in the core, so their moment and levels are left out. Its PAW file is pslibrary's, regenerated with an added f projector that was set by agreement with VASP.", "r²SCAN leaves the 4f electron of trivalent Ce at the Fermi level, which can make an insulator a metal. A partly filled 4f shell has several states in r²SCAN, and a calculation can end in one that is up to 0.1 eV per atom above the lowest.", "Beside the open 4f shell of trivalent Ce, Eu or Yb, the gap in r²SCAN+rVV10 usually opens at the 4f levels, and was 4 to 8 times too narrow in our tests on five oxides.", "The moment on Ce is the spin alone, without the orbital moment, which opposes the spin and is usually larger."], "caution": "Some of these results are doubtful; see the notes after them.", "values": {"magnetic_order_without_the_4f_moments_of_Nd": "ferromagnetic", "kind_of_order_is_decided_in_this_method": false, "net_moment_without_the_4f_moments_of_Nd_μB_per_formula_unit": 1.0, "magnetisation_without_the_4f_moments_of_Nd_T": 0.095, "site_moments_without_the_4f_moments_of_Nd_μB": {"Ce": 0.93}, "list_of_orders_from_another_structure_or_filling": [{"order": "spins opposed in half of the Ce–Ce pairs at 4.08 Å and all at 7.40 Å", "energy_meV_per_magnetic_atom": -1.8}, {"order": "spins opposed in half of the Ce–Ce pairs at 4.08 Å and none at 7.40 Å", "energy_meV_per_magnetic_atom": -1.8}, {"order": "spins opposed in all of the Ce–Ce pairs at 4.08 Å and all at 7.40 Å", "energy_meV_per_magnetic_atom": -1.7}, {"order": "spins opposed in all of the Ce–Ce pairs at 4.08 Å and none at 7.40 Å", "energy_meV_per_magnetic_atom": -1.7}, {"order": "parallel spins", "energy_meV_per_magnetic_atom": 0}]}, "structure": {"cell": {"a": 4.076, "c": 7.399}, "sites": [["Ce", "1a", 0, 0, 0], ["Nd", "1b", 0.5, 0.5, 0.3188], ["O", "2c", 0.5, 0, 0.1591], ["Br", "1a", 0, 0, 0.5176], ["Br", "1b", 0.5, 0.5, 0.795]], "relaxed_in": "r²SCAN+rVV10", "starting_structure": "a calculated one from the Open Quantum Materials Database"}, "ground_state": {"method": "r²SCAN+rVV10", "program": "our DFT code", "energy_above_hull_meV_per_atom": 0}, "notes_on_the_results": {"notes": ["By their coarse meshes of k-points, the list's energies can be several meV off.", "The runs in the list of orders had another structure, spin state or filling of the orbitals than the ground state, so their energies don't measure the coupling of its spins.", "The crystal's strongest bonds, judged by their lengths, formed layers before its relaxation, and now form a three-dimensional network.", "The magnetic order is undecided, since the lowest states are too close to rank with confidence. One of them has opposed spins and no net moment, and the values are for another.", "This is the lowest state found from 21 collinear starts. The list's distances and energies, per Ce, are from rougher runs with fewer k-points, on one structure close to the final one. With the two compared states relaxed and with the full k-points, the best other state lies within 0.1 meV per Ce of it. In the rougher runs, an opposed order at −1.7 meV per Ce has a gap in r²SCAN+rVV10 that is 0.22 eV wider than parallel spins'. The list leaves out further states, from 0.0 up.", "Parallel spins gain 227 meV per Ce on leaving the crystal's symmetry, under which the electrons share a degenerate level's orbitals equally. That comes from filling some of those orbitals rather than others, together with the distortion, and mostly from the filling if the atoms hardly move.", "Spin–orbit coupling, which the search of orders leaves out, splits an f shell's levels by itself, so the real crystal may gain nothing by distorting."]}}